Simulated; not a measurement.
{"material": "Fddd TiGe₂(010) on Fm-3m CoSi₂(111)", "family": "joints between two conductors", "design": {"substrate": "CoSi2", "film": "TiGe2", "fit": 1}, "method": "One abrupt interface between two stoichiometric slabs in vacuum, at 0 K, with the film strained to the substrate. Indices are on the axes of each space group's standard setting. Each crystal was relaxed beforehand in r²SCAN+rVV10 in VASP. The learned potential PET-MAD ranked its faces and endings, and with D3 chose the arrangement, and but for magnetic metals and some other magnets set the film's thinning and inner displacements and each slab's far face, which DFT holds as they are. r²SCAN+rVV10 in our DFT code (PAW, 480 eV, dipole correction) relaxed up to 6 Å on each side of the interface, and the same atoms of each slab alone, for up to three pairs of endings. The values are those of the pair with the highest work of separation less the cost of its two cuts, which is the potential's less what the bare slabs gain in DFT.", "check_against_measurements": {"summary": "The works were compared with published values for 30 pairs. The 6 pairs of solid elements, whose values rest on estimated surface energies, were 0.27 J/m² off (root mean square), but the 24 of a metal on a carbide, nitride or boride, mostly measured as liquid drops and then raised by 28% (the median by which the solid metals' calculated surface energies exceed their liquids' measured surface tensions), were 1.3 J/m² too high on average, and their differences hardly beat predicting none (1.15 against 1.26 J/m²). The work functions of 41 faces, nearly all of elements, were 0.31 eV off, and 0.11 eV too low on average. Works between other compounds, and the distance, are unchecked. About a fifth of the library was added after this comparison: most of its magnets, ordered alloys and semimetals, every crystal of over 24 atoms, and those with Pr, Nd or a noble gas.", "properties": {"work of separation": {"bar": "missed, with an error in a change of 1.18 J/m², against a bar of 0.45 and 1.44 for predicting no change", "least_change_taken_as_resolved": "1.45 J/m²"}, "contact potential": {"bar": "missed, with an error in a change of 0.41 eV, against a bar of 0.30 and 0.82 for predicting no change", "least_change_taken_as_resolved": "0.45 eV"}}}, "warnings": ["Nothing tests how far the two crystals would react in time, or whether this interface could be grown. Other faces, endings or oxygen contents can give very different values."], "caution": "Some of these results are doubtful; see the notes after them.", "substrate": {"formula": "CoSi2", "space_group": "Fm-3m", "lattice_lengths_A": [5.308, 5.308, 5.308], "face": "(111)", "cells_in_the_ending": 1, "outer_planes_before_relaxing": "Si, Co at 0.8 Å, Si at 1.5 Å", "on_the_relaxed_bare_face": "each element's outermost atom lies at a depth of 0.0 Å for Si and 0.7 Å for Co", "bare_work_function_eV": 5.23}, "film": {"formula": "TiGe2", "space_group": "Fddd", "lattice_lengths_A": [5.016, 8.589, 8.74], "face": "(010)", "cells_in_the_ending": 1, "outer_planes_before_relaxing": "Ge, Ti at 0.7 Å, Ge at 1.4 Å, Ge at 2.1 Å", "on_the_relaxed_bare_face": "each element's outermost atom lies at a depth of 0.0 Å for Ge and 0.8 Å for Ti", "note": "The lattice lengths are the unstrained crystal's, and the bare levels the strained film's.", "bare_work_function_eV": 4.7}, "fit": "4 cells of TiGe₂(010) on 7 of CoSi₂(111), with [10-1] along [2-31], in 85.4 Å² and 156 atoms; the film is strained by −1.0% and −1.6% in the plane and +0.9% along its normal", "values": {"work_of_separation_J_per_m2": 2.08, "shortest_distance_across_A": 2.28, "contact_potential_eV": -0.53}, "standard_errors": {}, "definitions": {"work_of_separation_J_per_m2": "The energy to part the interface into two relaxed slabs, with the film still strained.", "shortest_distance_across_A": "The shortest distance between an atom of the substrate and one of the film.", "contact_potential_eV": "The film's work function less the substrate's, on the bare faces that join."}, "search": ["the learned potential PET-MAD, with D3's dispersion, relaxed 32 placings, and has a work of separation of 2.24 J/m² for this one", "CoSi₂ ends, before relaxing and in one cell of its face, in Si, Co at 0.8 Å, Si at 1.5 Å", "TiGe₂ ends, before relaxing and in one cell of its face, in Ge, Ti at 0.7 Å, Ge at 1.4 Å, Ge at 2.1 Å"], "other_endings": [], "bonding": "shortest distance across 2.28 Å (Ge–Co, the film's atom first); contacts within 1.17 times their covalent radii and 0.7 Å of both atoms' shortest: Ge–Co 5.9 per nm² at 2.28–2.81 Å, Ge–Si 10.5 per nm² at 2.44–2.66 Å, Ti–Si 9.4 per nm² at 2.55–3.11 Å, Ti–Co 4.7 per nm² at 2.66–3.30 Å", "structure": {"cell_A": [[-1.877, 9.751, 0.0], [-7.507, -6.501, 0.0], [0.0, 0.0, 38.4]], "symbols": "Si Co Si Si Co Si Si Co Si Si Co Si Si Co Si Si Co Si Si Co Si Si Co Si Si Co Si Si Co Si Si Co Si Si Co Si Si Co Si Si Co Si Si Co Si Si Co Si Si Co Si Si Co Si Si Co Si Si Co Si Si Co Si Si Co Si Si Co Si Si Co Si Si Co Si Si Co Si Si Co Si Si Co Si Ge Ti Ge Ge Ti Ge Ge Ti Ge Ge Ti Ge Ge Ti Ge Ge Ti Ge Ge Ti Ge Ge Ti Ge Ge Ti Ge Ge Ti Ge Ge Ti Ge Ge Ti Ge Ge Ti Ge Ge Ti Ge Ge Ti Ge Ge Ti Ge Ge Ti Ge Ge Ti Ge Ge Ti Ge Ge Ti Ge Ge Ti Ge Ge Ti Ge Ge Ti Ge Ge Ti Ge", "substrate_atoms": 84, "positions_from_the_learned_potential_A": [[-5.64, -1.08, 7.24], [-5.63, -3.25, 7.85], [-3.76, -2.17, 8.63], [-5.63, -3.25, 10.16], [-3.76, -2.17, 10.93], [-5.63, -1.08, 11.69], [-3.76, -2.16, 13.21], [-5.63, -1.07, 13.98], [-5.63, -3.25, 14.71], [-5.6, -1.09, 16.22], [-5.64, -3.28, 17.0], [-3.87, -2.28, 17.82], [-7.51, 2.17, 7.24], [-7.51, -0.0, 7.85], [-5.63, 1.08, 8.63], [-7.51, 0.0, 10.16], [-5.64, 1.08, 10.93], [-7.51, 2.17, 11.69], [-5.62, 1.09, 13.22], [-7.52, 2.18, 13.95], [-7.51, 0.0, 14.69], [-7.54, 2.17, 16.19], [-7.5, 0.01, 16.98], [-5.68, 1.12, 17.58], [-3.76, 2.17, 7.24], [-3.76, -0.0, 7.85], [-1.88, 1.08, 8.63], [-3.76, 0.0, 10.16], [-1.88, 1.08, 10.93], [-3.76, 2.17, 11.69], [-1.88, 1.07, 13.22], [-3.73, 2.15, 14.03], [-3.75, -0.01, 14.76], [-3.72, 2.15, 16.29], [-3.74, -0.04, 17.12], [-1.9, 1.09, 17.73], [-5.64, 5.42, 7.24], [-5.63, 3.25, 7.85], [-3.76, 4.33, 8.63], [-5.63, 3.25, 10.16], [-3.76, 4.33, 10.93], [-5.63, 5.42, 11.69], [-3.75, 4.32, 13.22], [-5.61, 5.44, 14.0], [-5.63, 3.25, 14.66], [-5.6, 5.45, 16.25], [-5.64, 3.25, 16.93], [-3.75, 4.35, 17.62], [-7.51, -4.33, 7.24], [-0.0, -0.0, 7.85], [-7.51, 4.33, 8.63], [-0.0, 0.0, 10.16], [-7.51, 4.33, 10.93], [-7.51, -4.33, 11.69], [-7.5, 4.36, 13.22], [-7.53, -4.33, 13.99], [-0.02, -0.0, 14.71], [-7.54, -4.35, 16.24], [-1.95, 9.68, 17.03], [-7.53, 4.34, 17.55], [-1.88, 5.42, 7.24], [-1.88, 3.25, 7.85], [-7.51, -2.17, 8.63], [-1.88, 3.25, 10.16], [-7.51, -2.17, 10.93], [-1.88, 5.42, 11.69], [-7.51, -2.16, 13.22], [-1.9, 5.41, 14.02], [-1.88, 3.25, 14.78], [-1.87, 5.41, 16.28], [-1.85, 3.28, 17.21], [-7.37, -2.05, 17.72], [-1.88, -1.08, 7.24], [-3.76, 6.5, 7.85], [-1.88, 7.58, 8.63], [-3.76, 6.5, 10.16], [-1.88, 7.58, 10.93], [-1.88, -1.08, 11.69], [-1.89, 7.57, 13.22], [-1.89, -1.11, 14.0], [-3.75, 6.5, 14.8], [-1.93, -1.12, 16.24], [-3.74, 6.57, 17.25], [-1.79, 7.49, 17.69], [-2.17, -1.13, 31.16], [-5.44, 4.59, 30.42], [-4.05, -2.73, 29.9], [-3.58, 6.22, 29.29], [-2.17, -1.09, 28.35], [-5.45, 4.6, 27.67], [-4.04, -2.71, 27.01], [-3.58, 6.22, 26.28], [-2.17, -1.09, 25.55], [-5.45, 4.6, 24.81], [-4.04, -2.72, 24.08], [-3.58, 6.22, 23.34], [-2.21, -1.17, 22.55], [-5.43, 4.63, 21.83], [-0.35, 0.58, 21.38], [-3.49, 6.28, 19.85], [-2.12, -1.01, 19.38], [-5.61, 3.84, 19.21], [-3.1, 3.75, 31.16], [-4.5, -0.29, 30.42], [-4.99, 2.15, 29.9], [-2.64, 1.35, 29.29], [-3.11, 3.79, 28.35], [-4.52, -0.28, 27.67], [-4.98, 2.16, 27.01], [-2.64, 1.35, 26.28], [-3.11, 3.78, 25.55], [-4.51, -0.28, 24.81], [-4.98, 2.15, 24.1], [-2.65, 1.3, 23.41], [-3.12, 3.79, 22.72], [-4.52, -0.31, 21.96], [-1.31, 5.47, 21.14], [-2.6, 1.29, 20.5], [-3.11, 3.77, 20.04], [-4.6, -0.17, 19.32], [-5.92, -4.38, 31.16], [-1.69, 7.84, 30.42], [-0.3, 0.52, 29.9], [-7.33, 2.97, 29.29], [-5.92, -4.34, 28.35], [-1.7, 7.85, 27.67], [-0.29, 0.54, 27.01], [-7.33, 2.97, 26.28], [-5.92, -4.34, 25.55], [-1.7, 7.85, 24.81], [-0.3, 0.55, 24.13], [-7.33, 2.98, 23.57], [-5.88, -4.3, 22.69], [-1.68, 7.88, 21.98], [-4.0, -2.68, 20.89], [-7.24, 2.92, 21.04], [-5.91, -4.38, 19.92], [-8.87, 2.77, 19.27], [-6.86, 0.49, 31.16], [-0.75, 2.96, 30.42], [-1.24, 5.4, 29.9], [-6.39, -1.9, 29.29], [-6.86, 0.54, 28.35], [-0.76, 2.97, 27.67], [-1.23, 5.41, 27.01], [-6.39, -1.9, 26.28], [-6.86, 0.53, 25.55], [-0.76, 2.97, 24.81], [-1.24, 5.41, 24.06], [-6.39, -1.91, 23.36], [-6.86, 0.5, 22.71], [-0.77, 3.0, 21.98], [-4.89, 2.1, 21.21], [-6.48, -1.87, 20.44], [-7.01, 0.59, 19.84], [-0.81, 2.86, 19.3]], "relaxed_positions_A": [[-5.64, -1.08, 7.24], [-5.63, -3.25, 7.85], [-3.76, -2.17, 8.63], [-5.63, -3.25, 10.16], [-3.76, -2.17, 10.93], [-5.63, -1.08, 11.69], [-3.76, -2.15, 13.22], [-5.63, -1.05, 14.0], [-5.62, -3.22, 14.72], [-5.6, -1.04, 16.27], [-5.63, -3.22, 17.01], [-3.84, -2.23, 17.83], [-7.51, 2.17, 7.24], [-7.51, -0.0, 7.85], [-5.63, 1.08, 8.63], [-7.51, 0.0, 10.16], [-5.64, 1.08, 10.93], [-7.51, 2.17, 11.69], [-5.59, 1.1, 13.22], [-7.48, 2.17, 13.96], [-7.49, 0.03, 14.79], [-7.46, 2.19, 16.2], [-7.48, 0.08, 17.17], [-5.62, 1.18, 17.67], [-3.76, 2.17, 7.24], [-3.76, -0.0, 7.85], [-1.88, 1.08, 8.63], [-3.76, 0.0, 10.16], [-1.88, 1.08, 10.93], [-3.76, 2.17, 11.69], [-1.88, 1.09, 13.22], [-3.71, 2.18, 14.04], [-3.74, 0.01, 14.78], [-3.69, 2.2, 16.31], [-3.71, -0.01, 17.15], [-1.83, 1.05, 17.63], [-5.64, 5.42, 7.24], [-5.63, 3.25, 7.85], [-3.76, 4.33, 8.63], [-5.63, 3.25, 10.16], [-3.76, 4.33, 10.93], [-5.63, 5.42, 11.69], [-3.73, 4.34, 13.23], [-5.58, 5.46, 14.02], [-5.61, 3.28, 14.7], [-5.57, 5.49, 16.28], [-5.59, 3.3, 17.0], [-3.71, 4.4, 17.68], [-7.51, -4.33, 7.24], [-0.0, -0.0, 7.85], [-7.51, 4.33, 8.63], [-0.0, 0.0, 10.16], [-7.51, 4.33, 10.93], [-7.51, -4.33, 11.69], [-7.48, 4.37, 13.22], [-7.51, -4.29, 13.96], [0.01, 0.02, 14.58], [-7.5, -4.26, 16.21], [-1.85, 9.76, 16.78], [-7.51, 4.39, 17.54], [-1.88, 5.42, 7.24], [-1.88, 3.25, 7.85], [-7.51, -2.17, 8.63], [-1.88, 3.25, 10.16], [-7.51, -2.17, 10.93], [-1.88, 5.42, 11.69], [-7.52, -2.12, 13.23], [-1.88, 5.44, 14.07], [-1.85, 3.29, 14.83], [-1.83, 5.47, 16.35], [-1.81, 3.3, 17.28], [-7.33, -2.03, 17.84], [-1.88, -1.08, 7.24], [-3.76, 6.5, 7.85], [-1.88, 7.58, 8.63], [-3.76, 6.5, 10.16], [-1.88, 7.58, 10.93], [-1.88, -1.08, 11.69], [-1.87, 7.57, 13.22], [-1.89, -1.1, 13.98], [-3.73, 6.53, 14.84], [-1.88, -1.1, 16.24], [-3.71, 6.62, 17.34], [-1.8, 7.66, 17.8], [-2.21, -1.24, 31.29], [-5.49, 4.48, 30.55], [-4.1, -2.83, 30.03], [-3.63, 6.12, 29.42], [-2.22, -1.2, 28.48], [-5.5, 4.49, 27.81], [-4.09, -2.82, 27.14], [-3.62, 6.11, 26.41], [-2.22, -1.2, 25.68], [-5.5, 4.49, 24.95], [-4.09, -2.82, 24.15], [-3.64, 6.11, 23.46], [-2.24, -1.25, 22.75], [-5.51, 4.49, 21.91], [-0.36, 0.41, 21.55], [-3.49, 6.21, 20.11], [-2.19, -1.09, 19.6], [-5.63, 3.91, 19.28], [-3.15, 3.64, 31.29], [-4.55, -0.39, 30.55], [-5.04, 2.04, 30.03], [-2.69, 1.24, 29.42], [-3.16, 3.68, 28.48], [-4.56, -0.39, 27.81], [-5.03, 2.05, 27.14], [-2.69, 1.24, 26.41], [-3.15, 3.67, 25.68], [-4.56, -0.39, 24.95], [-5.03, 2.04, 24.19], [-2.69, 1.23, 23.53], [-3.18, 3.7, 22.79], [-4.56, -0.41, 22.1], [-1.31, 5.34, 21.27], [-2.67, 1.22, 20.76], [-3.14, 3.67, 20.06], [-4.57, -0.21, 19.39], [-5.97, -4.49, 31.29], [-1.74, 7.73, 30.55], [-0.35, 0.42, 30.03], [-7.38, 2.87, 29.42], [-5.97, -4.45, 28.48], [-1.75, 7.74, 27.81], [-0.34, 0.43, 27.14], [-7.38, 2.86, 26.41], [-5.97, -4.45, 25.68], [-1.75, 7.74, 24.95], [-0.34, 0.43, 24.26], [-7.38, 2.87, 23.56], [-5.92, -4.43, 22.8], [-1.73, 7.72, 22.18], [-4.02, -2.79, 21.1], [-7.46, 2.68, 20.79], [-5.95, -4.49, 20.04], [-9.3, 3.38, 19.06], [-6.91, 0.39, 31.29], [-0.8, 2.86, 30.55], [-1.28, 5.29, 30.03], [-6.44, -2.01, 29.42], [-6.91, 0.43, 28.48], [-0.81, 2.87, 27.81], [-1.28, 5.3, 27.14], [-6.44, -2.01, 26.41], [-6.91, 0.42, 25.68], [-0.81, 2.86, 24.95], [-1.3, 5.31, 24.12], [-6.43, -2.02, 23.49], [-6.9, 0.41, 22.81], [-0.81, 2.88, 22.1], [-5.03, 2.0, 21.32], [-6.46, -2.0, 20.6], [-7.05, 0.34, 19.78], [-0.84, 2.78, 19.38]], "largest_force_eV_per_A": 0.066}, "notes_on_the_results": {"warnings": ["The joined cell has rearranged, moving an atom of Ge in TiGe₂ by 2.1 Å, and another search could end elsewhere."]}, "run_times": ["structure search with the learned potential PET-MAD and D3 (156 atoms): 229 s on 16 vCPUs (AMD EPYC).", "r²SCAN+rVV10 relaxation of a slab in our DFT code, 3 runs (72 to 156 atoms): 70 to 355 s each on 16 vCPUs (AMD EPYC).", "r²SCAN+rVV10 single point of a slab in our DFT code, 3 runs (72 to 156 atoms): 64 to 354 s each on 16 vCPUs (AMD EPYC, Intel Xeon)."]}